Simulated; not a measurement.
{"formula": "Sr2Cu4Ga3Ge", "space_group": "P-4m2", "property": "relaxed structure and formation energy", "method": {"name": "r²SCAN", "program": "dft", "known_error": "On alloys and other crystals with few anions or none in our tests, it missed measured formation enthalpies by 0.05 eV per atom and volumes by 1.5% on average. Its competing phases and elements may have used any of our builds. Put on one zero, their energies agreed within 0.13 meV per atom in nine of ten, but about one magnetic run in fifty ended in another state."}, "notes": ["A learned potential took the relaxation's first steps, and DFT finished it. No distortion of lower symmetry was looked for, except any that an order of spins or orbitals brings, so the crystal may be unstable against one.", "The hull is built from a list of measured and predicted phases of these elements, in the same method. Most of those were relaxed by a learned potential and then loosely by DFT, which in a few left the potential's cell as it was.", "In our tests the cohesive energies of 22 transition metals missed by 0.4 eV per atom on average, and a compound carries its elements' errors in proportion.", "The states at the Fermi level are averaged over about 0.1 eV.", "A label such as Cu1 counts that element's sites, in the structure's order.", "The formation energy is relative to fcc Sr (ferromagnetic in r²SCAN, unlike the real metal; the moments lower that metal by about 8 meV per Sr atom), fcc Cu, α-Ga and diamond Ge.", "Our list of phases has no other structure of this formula, so none was compared."], "structure": {"cell": {"a": 4.3, "c": 10.115}, "sites": [["Sr", "2g", 0, 0.5, 0.2499], ["Cu", "1a", 0, 0, 0], ["Cu", "1b", 0.5, 0.5, 0], ["Cu", "2g", 0, 0.5, 0.6291], ["Ga", "1c", 0.5, 0.5, 0.5], ["Ga", "2g", 0, 0.5, 0.8828], ["Ge", "1d", 0, 0, 0.5]], "relaxed_in": "r²SCAN", "before_relaxation": {"source": "a calculated one from the Alexandria database", "space_group": "P-4m2", "cell": {"a": 4.332, "c": 10.291}, "sites": [["Sr", "2g", 0, 0.5, 0.2492], ["Cu", "1a", 0, 0, 0], ["Cu", "1b", 0.5, 0.5, 0], ["Cu", "2g", 0, 0.5, 0.6304], ["Ga", "1c", 0.5, 0.5, 0.5], ["Ga", "2g", 0, 0.5, 0.8803], ["Ge", "1d", 0, 0, 0.5]]}}, "values": {"formation_energy_eV_per_atom": -0.313, "energy_above_hull_meV_per_atom": 77, "cohesive_energy_eV_per_atom": 3.47, "band_gap_eV": 0.0, "states_at_fermi_level_per_eV_per_atom": 0.41, "unenhanced_sommerfeld_coefficient_mJ_per_K2_per_mol_of_atoms": 0.96, "density_g_per_cm3": 6.31, "volume_Å3_per_atom": 18.71, "magnetic_order": "none", "dimensions_of_bonding": 3, "is_polar": false, "nearest_neighbours_Å": {"Cu–Ga": 2.46, "Cu–Ge": 2.52, "Sr–Cu": 3.28}, "neighbours": {"Sr": "8 Cu (4 at 3.28 and 4 at 3.32 Å), 6 Ga at 3.32 Å and 2 Ge at 3.32 Å", "Cu1 and Cu2": "4 Ga at 2.46 Å, 4 Cu at 3.04 Å and 4 Sr at 3.32 Å", "Cu3": "3 Ga (2 at 2.52 and 1 at 2.57 Å), 2 Ge at 2.52 Å and 4 Sr at 3.28 Å", "Ga1": "4 Cu at 2.52 Å, 4 Ge at 3.04 Å and 4 Sr at 3.32 Å [distorted cuboctahedron]", "Ga2": "5 Cu (4 at 2.46 and 1 at 2.57 Å) and 4 Sr at 3.32 Å", "Ge": "4 Cu at 2.52 Å, 4 Ga at 3.04 Å and 4 Sr at 3.32 Å [distorted cuboctahedron]"}, "shortest_distances_of_other_pairs_Å": {"Ga–Ga": 3.86}, "lowest_mixture_of_other_formulas": [{"formula": "SrCu9Ga4", "space_group": "I4/mcm", "share_of_atoms": 0.622, "formation_energy_eV_per_atom": -0.21, "structure_is_from": "Alexandria"}, {"formula": "Sr3Ga2Ge2", "space_group": "Immm", "share_of_atoms": 0.311, "formation_energy_eV_per_atom": -0.697, "structure_is_by_analogy": true}, {"formula": "Sr2Ga3Ge", "space_group": "Fmmm", "share_of_atoms": 0.067, "formation_energy_eV_per_atom": -0.647, "structure_is_from": "OQMD"}], "energy_above_that_mixture_meV_per_atom": 77}, "notes_on_the_results": {"notes": ["No lower state came from starting with parallel spins."]}, "run_times": {"relaxation_and_ground_state": ["The learned potential PET-MAD, first guess at the structure, which DFT may not use (10 atoms): 14 s on 4 vCPUs (AMD EPYC).", "r²SCAN single point, 5 runs (10 atoms): from 15 s (192 k-points, light settings) to 37 s (486 k-points) on 4 vCPUs (AMD EPYC), summing to 2.3 min.", "r²SCAN relaxation (10 atoms, 196 k-points, 4 steps): 29 s on 4 vCPUs (AMD EPYC).", "r²SCAN single point with band energies (10 atoms, 256 k-points, bands at 126 k-points): 14 s on 16 vCPUs (AMD EPYC).", "Together these used 16 vCPU-minutes."]}}